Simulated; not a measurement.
{"formula": "KV4O8", "space_group": "C2/m", "property": "band gap", "method": {"name": "HSE06, without phonons or spin–orbit coupling", "program": "dft", "known_error": "In our tests on seven magnetic oxides of Ti or V, HSE06's gap was 0.9 to 2.2 eV wider than the measured one."}, "notes": ["The least direct gap is taken within one spin.", "HSE06's band edges were sought on its k-mesh, at points where the ground state's bands lie at or near their edges, and where its own levels pointed to a narrower gap. So a place that symmetry doesn't fix is usually taken from those bands, and is only rough.", "HSE06 can hold up moments and open a false gap in a compound that is really a metal, as many with one d electron or a mixed valence are.", "Coordinates of k are in the reciprocal axes of the conventional cell.", "The remaining notes are on the crystal's structure and ground state.", "r²SCAN+U can choose the wrong magnetic order, or give one to a crystal that really has none.", "With a U, an order of the d orbitals can distort a crystal far more than it really does."], "caution": "The crystal's structure or ground state is in some doubt; see the notes after the results.", "values": {"band_gap_eV": 1.33, "gap_type": "indirect", "valence_top_at": "near k = (1, 0.33, −0.5)", "conduction_bottom_at": "zone-boundary point k = (1, 0, 0)", "least_direct_gap_eV": 1.51, "least_direct_gap_at": "near k = (1, 0.4, −0.5)", "sizes_of_the_largest_moments_within_atomic_spheres_μB": {"V": 1.45}}, "structure": {"cell": {"a": 13.9, "b": 3.031, "c": 13.841, "beta": 91.01}, "sites": [["K", "2a", 0, 0, 0], ["K", "2d", 0, 0.5, 0.5], ["V", "4i", 0.0867, 0, 0.2485], ["V", "4i", 0.2545, 0, 0.908], ["V", "4i", 0.2559, 0, 0.5919], ["V", "4i", 0.4055, 0, 0.2539], ["O", "4i", 0.0297, 0, 0.6777], ["O", "4i", 0.1571, 0, 0.814], ["O", "4i", 0.1773, 0, 0.1423], ["O", "4i", 0.1784, 0, 0.4774], ["O", "4i", 0.3134, 0, 0.3526], ["O", "4i", 0.3194, 0, 0.0251], ["O", "4i", 0.3509, 0, 0.6851], ["O", "4i", 0.4875, 0, 0.8211]], "relaxed_in": "r²SCAN+U (U = 1 eV on V)", "starting_structure": "a calculated one from the Materials Project"}, "ground_state": {"method": "r²SCAN+U", "program": "dft", "energy_above_hull_meV_per_atom": 2, "band_gap_eV": 0.31, "magnetic_order": "ferromagnetic"}, "notes_on_the_results": {"notes": ["Both edges belong to the majority spin.", "The remaining notes are on the crystal's structure and ground state.", "The crystal's relaxation began in space group I4/m with 13 atoms in the primitive cell, and didn't keep that symmetry."]}, "run_times": {"this_property": ["HSE06 single point with band energies (26 atoms, 40 k-points, bands at 6 k-points, spin-polarised): 2.5 min on 16 vCPUs (AMD EPYC)."]}}